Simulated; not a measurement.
{"property": "how strain changes a point defect's energies", "host": "zinc-blende GaAs", "formula": "GaAs", "defect": "As on a site of Ga paired with Ga on a site of As", "symbol": "As_Ga–Ga_As", "method": "Plane-wave PAW DFT, in a supercell of 256 sites with one k-point away from Γ, Gaussian smearing of 0.01 eV and no symmetry, at 0 K and without vibrations, dispersion or spin–orbit coupling. Each charge starts from its own lowest site, structure and spin, which a search of many sites, rebonded shapes and random moves had found in r²SCAN and HSE06, without strain and with an older build. HSE06 relaxed the atoms to 0.005 eV/Å without strain, and to 0.01 at each strain of the series. DD-r²SCAN and r²SCAN each moved the atoms again, without strain. Each method has its own lattice and elastic constants, and its cutoff's middle is 390 eV in HSE06, 450 eV in DD-r²SCAN and 450 eV in r²SCAN. DD-r²SCAN is a dielectric-dependent global hybrid on r²SCAN, whose 8.6% of exact exchange is the inverse of r²SCAN's optical permittivity. G₀W₀ gives only the slope of the host's gap, on r²SCAN's orbitals and lattice and among 6×6×6 k-points, and warned that its gap or screening isn't converged. Each relaxed cell was searched for lower electronic states, with an open shell's net spin held. A strained one starts from the unstrained structure and magnetic order, so another form may come lower under strain. Dipoles come from the stress less the perfect supercell's, averaged over the defect's own symmetry. Charged formation energies have Kumagai and Oba's correction, with r²SCAN's static permittivity and its slope in the strain. Their dipoles take the band edge's own slope, in place of the program's estimated offset.", "known_error": "Against measurements, and as a share of their mean size, HSE06 missed the volumes of 12 dopants in Si, Ge, GaAs and diamond by 20% on average, the pressure shifts of 16 levels in Si, Ge, GaAs and InP by 19%, and the traceless dipoles of 6 defects in Si and diamond by 26%, with every clear sign right. Most of those levels' shifts are largely the band's own. No other host was checked, and so no oxide or nitride.", "definitions": "Strain and stress are positive in tension. The conventional cell's a lies along x and its b in the plane of x and y, and tensors are listed as xx, yy, zz, yz, xz and xy. The elastic dipole is minus the formation energy's slope in the strain, with the atoms' chemical potentials fixed. The relaxation volume is that energy's slope in the pressure, where 1 Å³ is 6.24 meV/GPa. It's the crystal's change of volume at a fixed number of sites. An atom's listed neighbours are only its nearest, and may leave out bonds that are over about a tenth longer. A charged defect's values depend on where its electrons go, and have the Fermi level tied to the valence band's top unless they name the conduction band. Where a strain splits either edge, dipoles and slopes take its mean, while the series takes the highest valence state and the lowest conduction one. Under biaxial strain the crystal is a film on the named plane with a free face, and under uniaxial stress a bar along the named direction with free sides, both by linear elasticity. Slopes are for the printed orientation under each equivalent plane or direction. The series takes at each sign the one that lowers the energy most, as if the defect could turn. Each charge is oriented and turned by itself, so the difference of two charges' printed slopes needn't be a level's.", "notes": [], "host_crystal": {"space_group": "F-43m", "a_b_c_Å": {"HSE06": [5.684, 5.684, 5.684], "DD-r²SCAN": [5.658, 5.658, 5.658], "r²SCAN": [5.668, 5.668, 5.668]}, "volume_per_atom_Å3": {"HSE06": 22.95, "DD-r²SCAN": 22.64, "r²SCAN": 22.76}, "bulk_modulus_GPa": {"HSE06": 72, "DD-r²SCAN": 75, "r²SCAN": 72}, "elastic_constants_in_HSE06_GPa": {"C11": 117, "C12": 50, "C44": 60}, "band_gap_eV": {"HSE06": 1.28, "DD-r²SCAN": 1.4, "r²SCAN": 0.96}, "gap_under_pressure_meV_per_GPa": {"HSE06": 117.0, "DD-r²SCAN": 113.9, "r²SCAN": 110.7, "G₀W₀": 123.9}, "dipole_to_add_per_unit_charge_for_the_conduction_band_in_HSE06_eV": [8.4, 8.4, 8.4, 0.0, 0.0, 0.0]}, "states": [{"charge": 1, "net_spin_μB": 1, "structure_in_HSE06": {"point_group_within_0.04_Å": "m", "in_words": "One As has 3 As at 2.47 to 2.48 Å and 1 Ga at 2.53 Å, and lies on a site of Ga, which in the perfect crystal has 4 neighbours at a mean 2.46 Å. One Ga has 3 Ga at 2.43 to 2.57 Å and 1 As at 2.53 Å, and lies on a site of As, which in the perfect crystal has 4 neighbours at a mean 2.46 Å. The largest moments, in μB, are 0.22 on Ga and 0.17 on Ga.", "nearest_atoms_Å": ["As -0.76 0.72 -0.72", "Ga 0.76 -0.72 0.72", "Ga 2.02 -2.17 -0.76", "Ga 2.02 0.76 2.17", "As -2.20 -0.67 -2.18", "As -2.20 2.18 0.67", "As 0.63 2.17 -2.17", "Ga -0.79 -2.17 2.17"]}, "Bader_charges_and_volumes_in_HSE06": "As -0.08 e and 24.6 Å³; Ga +0.12 e and 22.5 Å³; the perfect host's As -0.82 e and 29.4 Å³; the perfect host's Ga +0.82 e and 16.5 Å³", "elastic_dipole_eV": {"HSE06": [2.1, 4.0, 4.0, 1.2, 1.8, -1.8], "DD-r²SCAN": [1.9, 3.8, 3.8, 1.3, 1.9, -1.9], "r²SCAN": [1.9, 3.8, 3.8, 1.3, 1.8, -1.8]}, "relaxation_volume_Å3": {"HSE06": 7.4, "DD-r²SCAN": 6.9, "r²SCAN": 6.9}, "relaxation_volume_with_the_Fermi_level_at_the_conduction_band_Å3": {"HSE06": 26.1, "DD-r²SCAN": 25.1, "r²SCAN": 24.7}, "slopes_of_the_formation_energy": {"meV_per_%_of_biaxial_strain": {"(0 0 1), (0 1 0)": {"HSE06": -26, "DD-r²SCAN": -25, "r²SCAN": -24}, "(1 0 0)": {"HSE06": -62, "DD-r²SCAN": -61, "r²SCAN": -60}}, "meV_per_%_of_strain_under_uniaxial_stress": {"[1 1 0], [1 0 -1]": {"HSE06": 6, "DD-r²SCAN": 7, "r²SCAN": 7}, "[1 -1 0], [1 0 1]": {"HSE06": -32, "DD-r²SCAN": -31, "r²SCAN": -30}, "[0 1 1]": {"HSE06": -42, "DD-r²SCAN": -43, "r²SCAN": -43}, "[0 1 -1]": {"HSE06": -18, "DD-r²SCAN": -17, "r²SCAN": -16}}}}, {"charge": 0, "net_spin_μB": 0, "structure_in_HSE06": {"point_group_within_0.04_Å": "3m", "in_words": "One As has 3 As at 2.48 Å and 1 Ga at 2.50 Å, and lies on a site of Ga, which in the perfect crystal has 4 neighbours at a mean 2.46 Å. One Ga has 3 Ga at 2.40 Å and 1 As at 2.50 Å, and lies on a site of As, which in the perfect crystal has 4 neighbours at a mean 2.46 Å.", "nearest_atoms_Å": ["As -0.72 0.72 -0.72", "Ga 0.72 -0.72 0.72", "Ga 2.05 -2.05 -0.77", "Ga -0.77 -2.05 2.05", "Ga 2.05 0.77 2.05", "As -2.18 -0.65 -2.18", "As -2.18 2.18 0.65", "As 0.65 2.18 -2.18"]}, "Bader_charges_and_volumes_in_HSE06": "As -0.05 e and 24.1 Å³; Ga +0.11 e and 21.3 Å³", "elastic_dipole_eV": {"HSE06": [2.6, 2.6, 2.6, 0.2, -0.2, 0.2], "DD-r²SCAN": [2.5, 2.5, 2.5, 0.3, -0.3, 0.3], "r²SCAN": [2.5, 2.5, 2.5, 0.3, -0.3, 0.3]}, "relaxation_volume_Å3": {"HSE06": 5.7, "DD-r²SCAN": 5.4, "r²SCAN": 5.5}, "slopes_of_the_formation_energy": {"meV_per_%_of_biaxial_strain": {"(0 0 1), (0 1 0), (1 0 0)": {"HSE06": -29, "DD-r²SCAN": -29, "r²SCAN": -29}}, "meV_per_%_of_strain_under_uniaxial_stress": {"[1 1 0], [1 0 -1], [0 1 1]": {"HSE06": -17, "DD-r²SCAN": -17, "r²SCAN": -17}, "[1 -1 0], [0 1 -1], [1 0 1]": {"HSE06": -12, "DD-r²SCAN": -11, "r²SCAN": -11}}}}], "levels": [{"transition": "(+1/0)", "above_the_valence_band_eV": {"HSE06": 0.16, "DD-r²SCAN": 0.16, "r²SCAN": 0.0}, "growth_of_its_distance_from_the_valence_band_meV_per_GPa": {"HSE06": -10, "DD-r²SCAN": -9, "r²SCAN": -9}, "growth_of_its_distance_from_the_conduction_band_meV_per_GPa": {"HSE06": 127, "DD-r²SCAN": 123, "r²SCAN": 119}}], "agreement_of_the_methods": "Each of the defect's volumes and slopes has 3 methods. Of the 13 that aren't close to zero, they agree on every sign, and their range is a median 6% of the largest size. They agree on the order of the charges' volumes.", "series_in_HSE06": {"hydrostatic_pressure": {"volume_change_%": [-1.5, 0.0, 1.5], "pressure_GPa": [1.12, 0.0, -1.04], "band_gap_eV": [1.413, 1.285, 1.158], "charge_+1": {"change_in_formation_energy_meV": [48, 0, -49], "the_same_at_the_conduction_band_meV": [177, 0, -176], "mean_distance_from_As_to_its_3_nearest_As_Å": [2.464, 2.475, 2.486], "mean_distance_from_Ga_to_its_3_nearest_Ga_Å": [2.461, 2.476, 2.49]}, "charge_0": {"change_in_formation_energy_meV": [38, 0, -39], "mean_distance_from_As_to_its_3_nearest_As_Å": [2.467, 2.478, 2.489], "mean_distance_from_Ga_to_its_3_nearest_Ga_Å": [2.391, 2.402, 2.413]}, "(+1/0)_above_the_valence_band_eV": [0.152, 0.162, 0.172]}, "biaxial_strain_on_(0 0 1)_unless_another_is_named": {"strain_%": [-2.0, -1.0, 0.0, 1.0, 2.0], "stress_GPa": [-2.67, -1.29, 0.0, 1.2, 2.32], "volume_change_per_unit_strain": 1.15, "band_gap_eV": [1.392, 1.342, 1.285, 1.114, 0.947], "rise_of_the_valence_top_beyond_its_mean_slope_meV": [82, 39, 0, 72, 141], "what_spin–orbit_coupling_would_add_to_that_rise_meV": [1, 1, 0, -29, -48], "charge_+1": {"plane": ["(0 0 1)", "(0 0 1)", null, "(1 0 0)", "(1 0 0)"], "change_in_formation_energy_meV": [79, 46, 0, 8, 7], "the_same_at_the_conduction_band_meV": [187, 103, 0, -163, -331], "mean_distance_from_As_to_its_3_nearest_As_Å": [2.458, 2.467, 2.475, 2.483, 2.491], "mean_distance_from_Ga_to_its_3_nearest_Ga_Å": [2.449, 2.46, 2.476, 2.486, 2.497]}, "charge_0": {"change_in_formation_energy_meV": [52, 28, 0, -31, -66], "mean_distance_from_As_to_its_3_nearest_As_Å": [2.462, 2.47, 2.478, 2.486, 2.494], "mean_distance_from_Ga_to_its_3_nearest_Ga_Å": [2.385, 2.393, 2.402, 2.411, 2.42]}, "(+1/0)_above_the_valence_band_eV": [0.135, 0.144, 0.162, 0.123, 0.09]}, "uniaxial_stress_along_[1 1 0]_unless_another_is_named": {"strain_%": [-1.0, 0.0, 1.0], "stress_GPa": [-1.25, 0.0, 1.19], "volume_change_per_unit_strain": 0.56, "band_gap_eV": [1.27, 1.285, 1.2], "rise_of_the_valence_top_beyond_its_mean_slope_meV": [59, 0, 34], "what_spin–orbit_coupling_would_add_to_that_rise_meV": [-24, 0, -7], "charge_+1": {"direction": ["[1 1 0]", null, "[0 1 1]"], "change_in_formation_energy_meV": [34, 0, -8], "the_same_at_the_conduction_band_meV": [19, 0, -92], "mean_distance_from_As_to_its_3_nearest_As_Å": [2.469, 2.475, 2.481], "mean_distance_from_Ga_to_its_3_nearest_Ga_Å": [2.463, 2.476, 2.482]}, "charge_0": {"direction": ["[1 -1 0]", null, "[1 1 0]"], "change_in_formation_energy_meV": [11, 0, -17], "mean_distance_from_As_to_its_3_nearest_As_Å": [2.475, 2.478, 2.483], "mean_distance_from_Ga_to_its_3_nearest_Ga_Å": [2.399, 2.402, 2.408]}, "(+1/0)_above_the_valence_band_eV": [0.139, 0.162, 0.153]}}, "run_times": ["HSE06 relaxation and search for lower states of the perfect supercell, in the DFT code (256 atoms): 90 s on one H200.", "HSE06 relaxation and search for lower states, in the DFT code, 2 runs (256 atoms): 103 to 183 s each on one H100.", "HSE06 relaxations and searches for lower states under strain of the perfect supercell, in the DFT code, 6 runs (256 atoms): 169 to 311 s each on one H200.", "HSE06 relaxations and searches for lower states under strain, in the DFT code, 2 runs (256 atoms): 745 to 827 s each on one H100.", "DD-r²SCAN relaxation and search for lower states of the perfect supercell, in the DFT code (256 atoms): 122 s on one H200.", "DD-r²SCAN relaxation and search for lower states, in the DFT code, 2 runs (256 atoms): 131 to 155 s each on one H100.", "r²SCAN relaxation and search for lower states of the perfect supercell, in the DFT code (256 atoms): 281 s on 32 vCPUs (AMD EPYC).", "r²SCAN relaxation and search for lower states, in the DFT code, 2 runs (256 atoms): 547 to 1,089 s each on 32 vCPUs (AMD EPYC 9755)."]}